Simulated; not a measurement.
{"material": "Pm-3m ZrRu(111) on I4/mmm MoSi₂(110)", "family": "joints between two conductors", "design": {"substrate": "MoSi2", "film": "ZrRu", "fit": 1}, "method": "One abrupt interface between two stoichiometric slabs in vacuum, at 0 K, with the film strained to the substrate. Indices are on the axes of each space group's standard setting. Each crystal was relaxed beforehand in r²SCAN+rVV10 in VASP. The learned potential PET-MAD ranked its faces and endings, and with D3 chose the arrangement, and but for magnetic metals and some other magnets set the film's thinning and inner displacements and each slab's far face, which DFT holds as they are. r²SCAN+rVV10 in our DFT code (PAW, 480 eV, dipole correction) relaxed up to 6 Å on each side of the interface, and the same atoms of each slab alone, for up to three pairs of endings. The values are those of the pair with the highest work of separation less the cost of its two cuts, which is the potential's less what the bare slabs gain in DFT.", "check_against_measurements": {"summary": "The works were compared with published values for 30 pairs. The 6 pairs of solid elements, whose values rest on estimated surface energies, were 0.27 J/m² off (root mean square), but the 24 of a metal on a carbide, nitride or boride, mostly measured as liquid drops and then raised by 28% (the median by which the solid metals' calculated surface energies exceed their liquids' measured surface tensions), were 1.3 J/m² too high on average, and their differences hardly beat predicting none (1.15 against 1.26 J/m²). The work functions of 41 faces, nearly all of elements, were 0.31 eV off, and 0.11 eV too low on average. Works between other compounds, and the distance, are unchecked. About a fifth of the library was added after this comparison: most of its magnets, ordered alloys and semimetals, every crystal of over 24 atoms, and those with Pr, Nd or a noble gas.", "properties": {"work of separation": {"bar": "missed, with an error in a change of 1.18 J/m², against a bar of 0.45 and 1.44 for predicting no change", "least_change_taken_as_resolved": "1.45 J/m²"}, "contact potential": {"bar": "missed, with an error in a change of 0.41 eV, against a bar of 0.30 and 0.82 for predicting no change", "least_change_taken_as_resolved": "0.45 eV"}}}, "warnings": ["Nothing tests how far the two crystals would react in time, or whether this interface could be grown. Other faces, endings or oxygen contents can give very different values."], "substrate": {"formula": "MoSi2", "space_group": "I4/mmm", "lattice_lengths_A": [3.198, 3.198, 7.817], "face": "(110)", "cells_in_the_ending": 1, "outer_planes_before_relaxing": "MoSi₂, MoSi₂ at 2.3 Å", "on_the_relaxed_bare_face": "each element's outermost atom lies at a depth of 0.0 Å for Si and 0.1 Å for Mo", "bare_work_function_eV": 4.17}, "film": {"formula": "ZrRu", "space_group": "Pm-3m", "lattice_lengths_A": [3.254, 3.254, 3.254], "face": "(111)", "cells_in_the_ending": 1, "outer_planes_before_relaxing": "Ru, Zr at 0.9 Å, Ru at 1.9 Å, Zr at 2.8 Å", "on_the_relaxed_bare_face": "each element's outermost atom lies at a depth of 0.0 Å for Ru and 0.6 Å for Zr", "note": "The lattice lengths are the unstrained crystal's, and the bare levels the strained film's.", "bare_work_function_eV": 4.08}, "fit": "1 cell of ZrRu(111) on 1 of MoSi₂(110), with [1-10] along [1-11], in 17.7 Å² and 32 atoms; the film is strained by −1.7% and −1.9% in the plane and +2.4% along its normal", "values": {"work_of_separation_J_per_m2": 4.74, "shortest_distance_across_A": 2.35, "contact_potential_eV": -0.1}, "standard_errors": {}, "definitions": {"work_of_separation_J_per_m2": "The energy to part the interface into two relaxed slabs, with the film still strained.", "shortest_distance_across_A": "The shortest distance between an atom of the substrate and one of the film.", "contact_potential_eV": "The film's work function less the substrate's, on the bare faces that join."}, "search": ["the learned potential PET-MAD, with D3's dispersion, relaxed 32 placings of 2 pairs of endings, and has a work of separation of 4.88 J/m² for this one", "MoSi₂ ends, before relaxing and in one cell of its face, in MoSi₂, MoSi₂ at 2.3 Å", "ZrRu ends, before relaxing and in one cell of its face, in Ru, Zr at 0.9 Å, Ru at 1.9 Å, Zr at 2.8 Å"], "other_endings": [], "bonding": "shortest distance across 2.35 Å (Ru–Si, the film's atom first); contacts within 1.17 times their covalent radii and 0.7 Å of both atoms' shortest: Ru–Si 11.3 per nm² at 2.35–2.39 Å, Zr–Si 5.7 per nm² at 2.84 Å, Zr–Mo 5.7 per nm² at 2.96 Å, Ru–Mo 11.3 per nm² at 2.98–3.02 Å", "structure": {"cell_A": [[4.516, 0.0, 0.0], [-2.251, 3.915, 0.0], [0.0, 0.0, 38.4]], "symbols": "Mo Si Si Mo Si Si Mo Si Si Mo Si Si Mo Si Si Mo Si Si Zr Ru Zr Ru Zr Ru Zr Ru Zr Ru Zr Ru Zr Ru", "substrate_atoms": 18, "positions_from_the_learned_potential_A": [[1.14, 1.96, 6.63], [-1.14, 3.28, 6.55], [3.41, 0.65, 6.55], [0.0, 0.0, 8.82], [2.25, 1.31, 8.78], [0.02, 2.61, 8.78], [1.13, 1.96, 11.04], [-1.13, 3.27, 11.04], [3.4, 0.65, 11.04], [2.26, 3.91, 13.28], [2.25, 1.31, 13.29], [0.02, 2.6, 13.29], [1.13, 1.95, 15.52], [-1.13, 3.26, 15.54], [3.4, 0.65, 15.56], [-2.23, 3.91, 17.72], [2.28, 1.38, 17.81], [0.01, 2.6, 17.75], [0.02, 1.42, 31.85], [2.27, 0.11, 30.88], [2.27, 2.72, 30.1], [0.01, 1.42, 29.11], [2.27, 0.12, 28.14], [2.27, 2.73, 27.17], [0.01, 1.42, 26.2], [2.27, 0.12, 25.24], [2.27, 2.73, 24.25], [0.01, 1.42, 23.34], [2.27, 0.12, 22.36], [2.27, 2.73, 21.45], [0.01, 1.43, 20.33], [2.27, 0.07, 19.72]], "relaxed_positions_A": [[1.14, 1.96, 6.63], [-1.14, 3.28, 6.55], [3.41, 0.65, 6.55], [0.0, 0.0, 8.82], [2.25, 1.31, 8.78], [0.02, 2.61, 8.78], [1.13, 1.96, 11.04], [-1.13, 3.27, 11.04], [3.4, 0.65, 11.04], [2.27, 3.92, 13.29], [2.25, 1.31, 13.3], [0.02, 2.6, 13.3], [1.13, 1.95, 15.53], [-1.13, 3.27, 15.57], [3.4, 0.65, 15.57], [-2.23, 3.93, 17.76], [2.28, 1.38, 17.79], [0.01, 2.61, 17.77], [-0.01, 1.44, 31.87], [2.25, 0.13, 30.9], [2.25, 2.74, 30.12], [-0.01, 1.44, 29.13], [2.24, 0.14, 28.16], [2.25, 2.74, 27.19], [-0.01, 1.44, 26.22], [2.24, 0.14, 25.26], [2.25, 2.75, 24.28], [-0.01, 1.44, 23.37], [2.24, 0.14, 22.39], [2.25, 2.75, 21.51], [-0.0, 1.43, 20.36], [2.25, 0.06, 19.74]], "largest_force_eV_per_A": 0.028}, "run_times": ["structure search with the learned potential PET-MAD and D3 (32 atoms): 118 s on 16 vCPUs (AMD EPYC).", "r²SCAN+rVV10 relaxation of a slab in our DFT code, 3 runs (14 to 32 atoms): 23 to 62 s each on 16 vCPUs (Intel Xeon).", "r²SCAN+rVV10 single point of a slab in our DFT code, 3 runs (14 to 32 atoms): 17 to 51 s each on 16 vCPUs (Intel Xeon)."]}